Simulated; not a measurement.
{"formula": "Hg2CdS3", "space_group": "Cc", "property": "band gap under pressure", "method": {"name": "r²SCAN+rVV10, from cells of slightly less and more volume with the shape and atoms relaxed, at 0 K", "program": "dft", "known_error": "In our tests of r²SCAN on nine mostly stiff crystals without moments, the gap's dE/d ln V was on average 1.0 eV from the measured one and its dE/dP 7 meV per GPa, though a soft crystal's error per GPa can be many times that."}, "notes": ["The remaining notes are on the crystal's structure and ground state.", "The ground state's two gaps alone don't show whether spin–orbit coupling has inverted the bands."], "caution": "Some of these results are doubtful; see the notes after them.", "values": {"gap_slope_with_pressure_meV_per_GPa": 25.9, "gap_slope_with_log_volume_eV": -1.61, "least_direct_gap_slope_with_log_volume_eV": -1.61, "hydrostatic_bulk_modulus_GPa": 62.4}, "structure": {"cell": {"a": 7.199, "b": 12.469, "c": 7.206, "beta": 109.51}, "sites": [["Hg", "4a", 0.0002, 0.083, 0.0013], ["Hg", "4a", 0.0004, 0.2508, 0.5005], ["Cd", "4a", 0.0012, 0.4165, 0.0018], ["S", "4a", 0.1242, 0.2509, 0.8765], ["S", "4a", 0.1239, 0.4183, 0.3742], ["S", "4a", 0.1278, 0.0838, 0.3771]], "relaxed_in": "r²SCAN+rVV10", "starting_structure": "a calculated one from the Alexandria database"}, "ground_state": {"method": "r²SCAN+rVV10", "program": "dft", "energy_above_hull_meV_per_atom": 32, "band_gap_eV": 0.33, "band_gap_with_spin_orbit_eV": 0.28, "magnetic_order": "none"}, "notes_on_the_results": {"notes": ["With 1% less and more volume (steps of 0.01 in ln V), and the shape and atoms relaxed, the pressure changes by +0.64 and −0.61 GPa, which is a bulk modulus of 62.4 GPa. Each 1% of volume changes a by 0.34%, b by 0.34% and c by 0.32%, and the angles too.", "The r²SCAN+rVV10 gap changes by +16 meV when squeezed and by −16 meV when stretched, so dE/d ln V is −1.61 eV and dE/dP is 25.9 meV per GPa.", "The gap stays direct, so the least direct gap has nearly the same slope.", "Spin–orbit coupling may invert the bands, and these values, which leave it out, could then be far off.", "The remaining notes are on the crystal's structure and ground state.", "In r²SCAN+rVV10, a gap as narrow as this crystal's is often half the real one, or less."]}, "run_times": {"this_property": ["r²SCAN+rVV10 relaxation in a fixed cell, 7 runs (12 atoms, 135 k-points): from 16 s (1 step) to 36 s (5 steps) on 16 vCPUs (AMD EPYC), summing to 3.2 min.", "r²SCAN+rVV10 single point with band energies, 3 runs (12 atoms, bands at 24 k-points): from 11 s (100 k-points) to 14 s (80 k-points) on 16 vCPUs (AMD EPYC), summing to 37 s.", "Together these used 62 vCPU-minutes."]}}